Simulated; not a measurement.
{"formula": "Mn4(C2O4)(PO4)2·2H2O", "space_group": "P2_1/c", "property": "band gap", "method": {"name": "HSE06, without phonons or spin–orbit coupling", "program": "dft", "known_error": "In our tests on eight chalcogenides of divalent manganese, HSE06 missed the measured gap by 0.3 eV on average, and was about 1 eV too narrow in the one oxide."}, "notes": ["Excitations within a partly filled d shell can absorb light far below this gap.", "Coordinates of k are in the reciprocal axes of the conventional cell.", "The remaining notes are on the crystal's structure and ground state.", "r²SCAN+U+rVV10 can choose the wrong magnetic order, or give one to a crystal that really has none."], "structure": {"cell": {"a": 10.164, "b": 6.499, "c": 10.058, "beta": 116.35}, "sites": [["Mn", "4e", 0.1154, 0.1473, 0.4726], ["Mn", "4e", 0.2357, 0.522, 0.7319], ["H", "4e", 0.2589, 0.0288, 0.7706], ["H", "4e", 0.3754, 0.1187, 0.7233], ["C", "4e", 0.4585, 0.0459, 0.5417], ["P", "4e", 0.1038, 0.6515, 0.3946], ["O", "4e", 0.0436, 0.0967, 0.2383], ["O", "4e", 0.0794, 0.673, 0.9857], ["O", "4e", 0.1595, 0.0341, 0.0026], ["O", "4e", 0.216, 0.7034, 0.3371], ["O", "4e", 0.2774, 0.1435, 0.7164], ["O", "4e", 0.3276, 0.0946, 0.4626], ["O", "4e", 0.473, 0.5645, 0.8199]], "relaxed_in": "r²SCAN+U+rVV10 (U = 1.7 eV on Mn)", "starting_structure": "a measured one from the Crystallography Open Database"}, "values": {"band_gap_eV": 3.68, "gap_type": "indirect", "valence_top_at": "zone-boundary point k = (0, 0.5, 0)", "conduction_bottom_at": "Γ", "least_direct_gap_eV": 3.71, "least_direct_gap_at": "zone-boundary point k = (0, 0.5, 0)", "sizes_of_the_largest_moments_within_atomic_spheres_μB": {"Mn": 4.24}}, "ground_state": {"method": "r²SCAN+U+rVV10", "program": "dft", "energy_above_hull_meV_per_atom": 39, "band_gap_eV": 2.48, "magnetic_order": "antiferromagnetic"}, "run_times": {"this_property": ["HSE06 single point with band energies (52 atoms, 12 k-points, bands at 6 k-points, spin-polarised): 97 s on 32 vCPUs (AMD EPYC)."]}}